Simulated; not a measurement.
{"formula": "Ho2Te5", "space_group": "Cmcm", "property": "relaxed structure and formation energy", "method": {"name": "r²SCAN+rVV10", "program": "our DFT code", "known_error": "On layered crystals in our tests, it missed measured formation enthalpies by 0.08 eV per atom and volumes by 1.9% on average. Its competing phases and elements may have used any of our builds. Put on one zero, their energies agreed within 0.13 meV per atom in nine of ten, but about one magnetic run in fifty ended in another state."}, "notes": ["The values with spin–orbit coupling rest on a further run, with no atom moved. All the others leave it out. In our tests on six compounds, our DFT code and VASP differed by 0.01 eV per atom on average in the coupling's effect on the formation energy. The coupling's change in the states at the Fermi level is from a coarse mesh of k-points, which in our tests left it up to 0.06 per eV per atom off.", "The hull is built from a list of measured and predicted phases of these elements, in the same method. Most of those were relaxed by a learned potential and then loosely by DFT, which in a few left the potential's cell as it was.", "The states at the Fermi level are averaged over about 0.1 eV.", "A label such as Ho1 counts that element's sites, in the structure's order.", "Our list of phases has no other structure of this formula, so none was compared.", "Ho is calculated as trivalent, with its 4f electrons held in the core, so their moment and levels are left out. Its PAW file is pslibrary's, regenerated with an added f projector that was set by agreement with VASP.", "Holding 4f in the core leaves false steps in formation energy from one lanthanide to the next. The energy above the hull mostly cancels these steps. A frozen 4f shell overstates the lanthanides' contraction.", "Its values with spin–orbit coupling are our DFT code's without it, plus the changes that VASP finds in r²SCAN, since our DFT code can't add it with our PAW files that hold 4f electrons in the core."], "values": {"formation_energy_eV_per_atom": -1.189, "energy_above_hull_meV_per_atom": 15, "band_gap_eV": 0.0, "states_at_fermi_level_per_eV_per_atom": 0.16, "unenhanced_sommerfeld_coefficient_mJ_per_K2_per_mol_of_atoms": 0.37, "density_g_per_cm3": 7.9, "volume_Å3_per_atom": 29.06, "magnetic_order_without_4f_moments": "none", "formation_energy_with_spin_orbit_eV_per_atom": -1.177, "band_gap_with_spin_orbit_eV": 0.0, "states_at_fermi_level_with_spin_orbit_per_eV_per_atom": 0.16, "dimensions_of_bonding": 2, "is_polar": false, "nearest_neighbours_Å": {"Te–Te": 3.07, "Ho–Te": 3.1}, "neighbours": {"Ho1 and Ho2": "9 Te at 3.10 to 3.29 Å", "Te1 and Te2": "5 Ho at 3.10 to 3.21 Å", "Te3 and Te5": "4 Te at 3.07 Å and 2 Ho at 3.25 Å", "Te4": "4 Te at 3.07 Å and 4 Ho (2 at 3.28 and 2 at 3.29 Å)"}, "lowest_mixture_of_other_formulas": [{"formula": "HoTe3", "space_group": "Cmcm", "share_of_atoms": 0.762, "formation_energy_eV_per_atom": -1.061, "structure_is_from": "the Materials Project"}, {"formula": "Ho2Te3", "space_group": "Fddd", "share_of_atoms": 0.238, "formation_energy_eV_per_atom": -1.662, "structure_is_from": "the Materials Project"}], "energy_above_that_mixture_meV_per_atom": 15}, "structure": {"cell": {"a": 4.349, "b": 43.189, "c": 4.331}, "sites": [["Ho", "4c", 0, 0.0991, 0.25], ["Ho", "4c", 0, 0.3072, 0.25], ["Te", "4c", 0, 0.1732, 0.25], ["Te", "4c", 0, 0.379, 0.25], ["Te", "4c", 0, 0.543, 0.25], ["Te", "4c", 0, 0.7502, 0.25], ["Te", "4c", 0, 0.9571, 0.25]], "relaxed_in": "r²SCAN+rVV10", "before_relaxation": {"source": "a calculated one from the Materials Project", "space_group": "Cmcm", "cell": {"a": 4.38, "b": 43.731, "c": 4.382}, "sites": [["Ho", "4c", 0, 0.0997, 0.25], ["Ho", "4c", 0, 0.3064, 0.25], ["Te", "4c", 0, 0.1735, 0.25], ["Te", "4c", 0, 0.3785, 0.25], ["Te", "4c", 0, 0.5442, 0.25], ["Te", "4c", 0, 0.75, 0.25], ["Te", "4c", 0, 0.9558, 0.25]]}}, "notes_on_the_results": {"notes": ["DFT reaches this structure both by itself and after a learned potential has taken the relaxation's first steps. No distortion of lower symmetry was looked for, except any that an order of spins or orbitals brings, so the crystal may be unstable against one.", "Through its 9 Te, Ho1 shares faces with 4 Ho, edges with 4 Ho, and corners with 4 Ho. Through its 9 Te, Ho2 shares faces with 4 Ho, edges with 8 Ho, and corners with 4 Ho.", "The strongest bonds, judged by their lengths, form layers, and the shortest contact between those is Te–Te at 4.29 Å.", "The formation energy is relative to hcp Ho (taken without spin, though weak 5d moments would lower that metal by about 20 meV per atom in r²SCAN with 4f frozen) and trigonal Te.", "The relaxed crystal is itself among the listed phases, one from the Materials Project, and the Materials Project or the COD lists a sample in its space group.", "No lower state came from starting with parallel spins."]}, "run_times": {"relaxation_and_ground_state": ["The learned potential PET-OMat, first guess at the structure, which DFT may not use (14 atoms): 9 s on 4 vCPUs (AMD EPYC).", "Our DFT code, r²SCAN+rVV10 single point, 5 runs (14 atoms): from 10 s (140 k-points, light settings) to 16 s (140 k-points, spin-polarised, light settings) on 16 vCPUs (AMD EPYC), summing to 72 s.", "Our DFT code, r²SCAN+rVV10 relaxation, 4 runs (14 atoms): from 16 s (72 k-points, 5 steps) to 48 s (480 k-points, 6 steps) on 16 vCPUs (AMD EPYC), summing to 1.9 min.", "Our DFT code, r²SCAN+rVV10 single point with band energies (14 atoms, 108 k-points, bands at 120 k-points): 24 s on 16 vCPUs (AMD EPYC)."]}}